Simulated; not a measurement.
{"formula": "V2C", "space_group": "Pbcn", "property": "the elastic constants, and the bulk, shear and Young's moduli, in a hybrid", "method": {"name": "small strains in a hybrid, starting from the crystal as relaxed in r²SCAN0", "program": "dft", "run_in": "r²SCAN0", "as_run": ["The DFT code strained the relaxed crystal in r²SCAN0. Its stresses are corrected for a coarse k-mesh by runs of r²SCAN. r²SCAN has next to no gap there, so that correction is rough. With unscreened exchange a metal's shear constants may be further off."], "in_general": "The crystal is strained slightly along each independent direction, in the hybrid that relaxed it and its own magnetic order. Each cell's atoms are relaxed on a coarse k-mesh, and r²SCAN's change of stress on a fine one corrects for that, except in a magnetic or correlated insulator, or where a strain nearly closes r²SCAN's gap. The moduli are Hill's means at 0 K. The DFT code relaxes the crystal and each strained cell's atoms, and gives the stresses. Our own scripts combine them and fit the constants.", "caveats": ["Those differ slightly, which adds to the error of any difference between the runs, and can by itself fail a check."]}, "caution": "Some of these results are doubtful; see the notes after them.", "values": {"bulk_modulus_in_GPa": 292, "shear_modulus_in_GPa": 156, "Young's_modulus_in_GPa": 397}, "structure": {"cell": {"a": 4.427, "b": 5.775, "c": 4.918}, "sites": [["V", "8d", 0.2357, 0.1142, 0.0737], ["C", "4c", 0, 0.378, 0.25]], "relaxed_in": "r²SCAN0", "starting_structure": "a measured one from the Crystallography Open Database"}, "notes_on_the_results": {"notes": ["The DFT code strained the relaxed crystal in r²SCAN0. Its stresses are corrected for a coarse k-mesh by runs of r²SCAN. r²SCAN has next to no gap there, so that correction is rough. With unscreened exchange a metal's shear constants may be further off.", "Elastic constants in GPa (atoms relaxed under strains of about 2%, x along a and y in the plane of a and b): C₁₁ = 556, C₁₂ = 166, C₁₃ = 166, C₂₂ = 458, C₂₃ = 228, C₃₃ = 491, C₄₄ = 167, C₅₅ = 141, C₆₆ = 166.", "A polycrystal, by Hill's mean: bulk modulus 292 GPa, shear modulus 156 GPa, Young's modulus 397 GPa, Poisson's ratio 0.27.", "With 192 k-points on the coarse mesh in place of 108, the bulk and shear moduli are 292 and 150 GPa, and single strains' stiffnesses move by up to 6%.", "Held at the hybrid's lattice and not its own, and with its atoms relaxed, r²SCAN gives a bulk modulus of 293 GPa and a shear modulus of 141 GPa."], "on_the_method": {"caveats": ["With 192 k-points on the coarse mesh in place of 108, the bulk and shear moduli are 292 and 150 GPa, and single strains' stiffnesses move by up to 6%."]}}, "run_times": {"this_calculation": ["r²SCAN relaxation in a fixed cell for the elastic constants, 7 runs (12 atoms, 1,560 k-points): from 80 s (5 steps) to 3.2 min (6 steps) on 16 vCPUs, summing to 16 min.", "r²SCAN0 relaxation in a fixed cell for the elastic constants, 6 runs (12 atoms, 108 k-points): from 4.0 min (5 steps) to 11 min (7 steps) on 16 vCPUs, summing to 43 min.", "r²SCAN single point for the elastic constants, 12 runs (12 atoms): from 11 s to 18 s (both of those: 192 k-points) on 4 vCPUs (AMD EPYC), summing to 2.9 min.", "r²SCAN single point for the elastic constants, 6 runs (12 atoms, 1,560 k-points): 14 to 24 s each on 16 vCPUs (AMD EPYC), summing to 1.7 min.", "r²SCAN0 single point for the elastic constants, 6 runs (12 atoms, 192 k-points): 2.2 to 5.2 min each on 16 vCPUs, summing to 19 min.", "Together these used 22 vCPU-hours."]}}